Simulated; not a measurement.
{"formula": "BiSc6O12", "space_group": "R-3", "property": "a calculation that gave no result", "of": {"calculation": "magnetocrystalline anisotropy", "settings": {"functional": "r2SCAN", "self-consistent": false}}, "method": {"name": "magnetocrystalline anisotropy, for the crystal as relaxed in r²SCAN", "program": "dft"}, "notes": ["The remaining notes are on the crystal's structure and ground state.", "Without a U, r²SCAN can turn an insulating oxide or halide with moments into a metal.", "r²SCAN can give a metal moments that are too large, or that the real one lacks, and can choose the wrong order."], "caution": "The crystal's structure or ground state is in some doubt; see the notes after the results.", "structure": {"cell": {"a": 9.409, "c": 8.756}, "sites": [["Bi", "3a", 0, 0, 0], ["Sc", "18f", 0.0328, 0.2478, 0.642], ["O", "18f", 0.0246, 0.202, 0.8799], ["O", "18f", 0.0253, 0.2124, 0.3925]], "relaxed_in": "r²SCAN", "starting_structure": "a calculated one from the Alexandria database"}, "ground_state": {"method": "r²SCAN", "program": "dft", "energy_above_hull_meV_per_atom": 73, "magnetic_order": "ferromagnetic", "kind_of_order_is_decided_in_this_method": false}, "notes_on_the_results": {"notes": ["The anisotropy is not settled, since in r²SCAN the moments shrink to 0.10 μB or less, from 0.10 in the ground state.", "The remaining notes are on the crystal's structure and ground state.", "The magnetic order is undecided, since the lowest states are too close to rank with confidence.", "The ground state's Fermi level lies about 0.2 eV below a gap of about 2.8 eV, with 1 hole between them for every 19 atoms."]}, "run_times": {"this_calculation": ["r²SCAN single point with force-theorem magnetic anisotropy (19 atoms, 160 k-points, spin-polarised): 32 s on 16 vCPUs (AMD EPYC)."]}}